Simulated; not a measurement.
{"formula": "BaSeF", "space_group": "C2/m", "property": "spin–orbit splittings at the band edges", "method": {"name": "r²SCAN with spin–orbit coupling", "program": "dft", "known_error": "In our tests on 11 semiconductors with no atom heavier than tellurium, r²SCAN's split-off energies were typically 5% under the measured ones (in Carrier and Wei, arXiv:cond-mat/0403409), while its gaps are usually too narrow, and its spin splittings have had only one test against measurement (Sakano et al., arXiv:1205.3005)."}, "notes": ["The bands, and so the gap, were made self-consistent with spin–orbit coupling, with no atom moved.", "The crystal has an inversion, which with time reversal keeps every level twofold, so no band's spins are split.", "Coordinates of k are in the reciprocal axes of the conventional cell.", "The remaining notes are on the crystal's structure and ground state.", "The gap in r²SCAN+rVV10 is typically 20 to 30% too narrow, by our tests."], "values": {"r²SCAN_gap_without_the_coupling_eV": 2.17, "r²SCAN_gap_with_the_coupling_eV": 2.15, "valence_top_at": "near k = (0.5, 0, 0.17)", "conduction_bottom_at": "near k = (0.62, 0, −0.38)", "valence_spin_splitting_meV": 0, "valence_spin_splitting_coefficient_α_eV_Å": 0, "conduction_spin_splitting_meV": 0, "conduction_spin_splitting_coefficient_α_eV_Å": 0}, "structure": {"cell": {"a": 6.274, "b": 6.371, "c": 7.452, "beta": 103.78}, "sites": [["Ba", "4i", 0.2072, 0, 0.8008], ["Se", "4i", 0.348, 0, 0.3702], ["F", "4g", 0, 0.2379, 0]], "relaxed_in": "r²SCAN+rVV10", "starting_structure": "a calculated one from the Alexandria database"}, "ground_state": {"method": "r²SCAN+rVV10", "program": "dft", "energy_above_hull_meV_per_atom": 0, "magnetic_order": "none"}, "notes_on_the_results": {"notes": ["Without the coupling, neither edge is a threefold level that lies clear of the other bands, so no split-off energy is given.", "The remaining notes are on the crystal's structure and ground state.", "The crystal's relaxation began in space group P-1 with 6 atoms in the primitive cell, and ended within 0.03 Å of the higher symmetry of space group C2/m."]}, "run_times": {"this_property": ["r²SCAN single point, 2 runs (6 atoms): 7 s (72 k-points) and 15 s (280 k-points) on 4 vCPUs (AMD EPYC).", "r²SCAN single point with band energies (6 atoms, 72 k-points, bands at 251 k-points): 7 s on 16 vCPUs (AMD EPYC).", "r²SCAN single point with band energies, 2 runs (6 atoms, 72 k-points): 9 s (bands at 15 k-points) and 11 s (bands at 31 k-points) on 4 vCPUs (Intel Xeon).", "r²SCAN+SOC single point with band energies (6 atoms, 72 k-points, with a search for the band edges over many further k-points): 10 s on 16 vCPUs (AMD EPYC).", "Together these used 7.3 vCPU-minutes."]}}